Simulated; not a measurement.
{"formula": "Ba2Pt6AlGe", "space_group": "C2/m", "property": "orbital make-up of the electronic states", "method": {"name": "r²SCAN, with Löwdin's projections of the states", "program": "our DFT code", "known_error": "In our tests on 61 crystals, our DFT code and VASP agreed within 0.05 eV on a centre and 1 point on a share nine times in ten, but another choice of orbitals often changes a share by 10 to 60% of itself, and typically moves a centre by 0.1 eV, or by 0.3 for an early metal's d and 0.7 for a metal's p."}, "notes": ["Our DFT code projects the states on free atoms' orbitals, made orthogonal by Löwdin's method, and our own script averages over energy, so counts and shares are approximate.", "A shell's centre is the mean energy of the middle 80% of its filled states, over all its element's atoms, and its marks are the means around their 10% and 90% points. Its count includes its share of the bonds, so a formally empty shell has one too.", "Energies are from the Fermi level, and states are counted down to −12 eV, or −17 for Ba 5p, Al 3p, Ge 4s and Ge 4p. A shell may have gaps between its marks, so its centre is a mean and needn't be a level. Weight in a distant band can pull a mark far out, and the centre too.", "Densities of states are of both spins, and are converged to about 5%, except beside narrow peaks and in dips. Those at the Fermi level are averaged over about 0.1 eV, so beside a steep edge they take in its tail.", "The rest of the states lies in shells that aren't named, such as most elements' outer s, or in no orbital, as between the atoms. Most metals' empty p shells aren't projected on, so their neighbours' counts and shares take in part of that weight.", "The empty d shell of Ba is projected on for the shares, and not for the counts.", "The d shell of Ba is wide enough to take in part of the neighbours' states, so its weight at the Fermi level can be too high.", "These states are calculated without spin–orbit coupling, which would split Ba 5p and Pt 5d."], "values": {"filled_shells": {"Ba 5p": {"electrons_per_atom": 6.0, "centre_eV": -13.06, "lower_mark_eV": -13.2, "upper_mark_eV": -12.3}, "Pt 5d": {"electrons_per_atom": 9.2, "centre_eV": -2.91, "lower_mark_eV": -4.9, "upper_mark_eV": -1.2}, "Al 3p": {"electrons_per_atom": 2.3, "centre_eV": -3.28, "lower_mark_eV": -6.8, "upper_mark_eV": -0.8}, "Ge 4s": {"electrons_per_atom": 1.4, "centre_eV": -9.44, "lower_mark_eV": -10.5, "upper_mark_eV": -3.8}, "Ge 4p": {"electrons_per_atom": 3.0, "centre_eV": -3.81, "lower_mark_eV": -6.9, "upper_mark_eV": -0.9}}, "states_at_the_fermi_level_per_eV_per_atom": 0.34, "mean_states_per_eV_per_atom_in_ranges_from_the_fermi_level": {"−1.5 to 0 eV": 0.78, "−0.3 to 0 eV": 0.28, "0 to 0.3 eV": 0.25, "0 to 1.5 eV": 0.34}, "shares_at_the_fermi_level_percent": {"Pt 5d": 39, "Ge 4p": 11, "Ba 5d": 9, "Al 3p": 9, "Ge 4s": 2, "the rest": 31}, "states_at_the_fermi_level_per_eV_per_atom_of_its_element": {"Ba 5d": 0.16, "Pt 5d": 0.22, "Al 3p": 0.29, "Ge 4s": 0.058, "Ge 4p": 0.36}}, "structure": {"cell": {"a": 12.425, "b": 5.658, "c": 8.224, "beta": 130.73}, "sites": [["Ba", "4i", 0.2536, 0, 0.8157], ["Pt", "4i", 0.2478, 0, 0.3674], ["Pt", "8j", 0.0337, 0.2455, 0.2884], ["Al", "2a", 0, 0, 0], ["Ge", "2d", 0, 0.5, 0.5]], "relaxed_in": "r²SCAN", "starting_structure": "a calculated one from the Alexandria database"}, "ground_state": {"method": "r²SCAN", "program": "our DFT code", "energy_above_hull_meV_per_atom": 67, "magnetic_order": "none"}, "notes_on_the_results": {"notes": ["Within 1.5 eV of the Fermi level the density of states, per eV and atom and averaged over about 0.1 eV, is highest (1.59) at the lower end of that range. Within 1.5 eV of the Fermi level it is lowest (0.22) at −0.25 eV."]}, "run_times": {"this_property": ["Our DFT code, r²SCAN single point with density of states, 2 runs (10 atoms, 8×8×8 k-mesh, 14×14×14 k-mesh for the density of states): 72 s to 1.7 min each on 16 vCPUs.", "Of these, the runs added for the analysis of the shells (methods run: r²SCAN) used 19 vCPU-minutes.", "Of these, the runs added for the analysis of the Fermi level (methods run: r²SCAN) used 27 vCPU-minutes.", "A calculation may also rest on runs that weren't added for it."]}}